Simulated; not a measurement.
{"title": "Fe dissolved in MoP", "series": ["Fe in conducting borides, oxides and phosphides, between the sites", "Fe in conducting borides, oxides and phosphides, on a metal's site", "Fe in conducting borides, oxides and phosphides, on a non-metal's site", "Guests in MoP, between the sites", "Guests in MoP, on the Mo site", "Guests in MoP, on the P site"], "method": "Plane-wave PAW DFT in our DFT code, in a neutral periodic cell of the ideal crystal, of fixed size, at 0 K, with no zero-point energy or spin–orbit coupling. The learned potential PET-OMat-S 1.0 proposed starting structures, and gives none of the values. r²SCAN relaxed them with quicker settings: a 2×2×2 k-mesh, a smearing of 0.2 eV, coarser grids, larger cores for a host's late metals, and plane waves that fade out around 390 eV. r²SCAN's energies are single points at those structures, on a 5×5×5 mesh (interpolated from a coarser one) with that cutoff at 510 eV and a search for lower electronic and magnetic states, and are extrapolated from a smearing of 0.1 eV to none. PBEsol, RPBE and optB86b-vdW gave single points on the coarse mesh, with spin only where r²SCAN has moments and with those structures stretched to each one's own lattice, and take r²SCAN's correction for the mesh.", "definitions": "A solution energy is that of putting one guest atom in the crystal, and is positive where that costs energy. The guest comes from body-centred cubic Fe, whose atoms' moments, in μB, are 2.6 in r²SCAN, 2.1 in PBEsol, 2.2 in RPBE and 2.1 in optB86b-vdW. A removed host atom goes to a reservoir at either of two limits. Each is where the host meets that pure element (body-centred cubic Mo; black P) or, if that comes first, where the other element's vacancies cost nothing. Each method has its own limits, which are named as in r²SCAN. These are outer bounds, which ignore antisites, the host's other compounds and any that the guest would form. A relaxation volume is by how much the defect would swell the crystal at a fixed shape (which the bulk modulus also assumes), from the cell's pressure. The strain energy is roughly what that swelling would take off the solution energy, and hasn't been taken off. A route's highest saddle includes the making of any vacancy, and so is its activation energy in equilibrium, along its easiest direction. Routes and sites that aren't listed aren't compared, and may be lower.", "known_errors": "These solution energies haven't been checked against measurements. Interstitials' barriers in compounds haven't been checked against measurements. In compounds, activation energies were on average 51% off the measured ones, and 9 of 10 were too high. That misses our mark for the values. In tests, a final mesh 1.6 times as dense moved 9 solution energies by 0.03 eV on average (0.9% of their size, and 0.06 eV at most). Cells of twice the size moved 15 solution energies by 0.05 eV on average (1.4% of their size, and 0.19 eV at most). VASP in our DFT code's place moved 9 solution energies by 0.01 eV on average (0.3% of their size, and 0.03 eV at most).", "doubts": ["Some of these results are doubtful; see the notes after them."], "host": {"name": "MoP", "structure": "WC type", "space_group": "P-6m2 (187)", "r²SCAN lattice constants, Å": [3.236, 3.236, 3.181], "r²SCAN bulk modulus, GPa": 233, "supercell": "128 sites, at least 12.73 Å from their images", "formation energy, eV per atom": {"r²SCAN": -0.71, "PBEsol": -0.76, "RPBE": -0.63, "optB86b-vdW": -0.69}, "r²SCAN mean Bader charges, e": {"Mo": 0.81, "P": -0.81}, "r²SCAN chemical potentials, in eV from the pure elements'": {"Mo-rich": {"Mo": 0.0, "P": -1.41}, "P-rich": {"Mo": -1.41, "P": 0.0}}}, "sites": {"on the Mo site": {"solution energy, eV": {"against pure Mo": {"r²SCAN": 1.41, "PBEsol": 1.17, "RPBE": 1.13, "optB86b-vdW": 1.15}, "Mo-rich": {"r²SCAN": 1.41, "PBEsol": 1.17, "RPBE": 1.13, "optB86b-vdW": 1.15}, "P-rich": {"r²SCAN": 0.0, "PBEsol": -0.36, "RPBE": -0.13, "optB86b-vdW": -0.22}}, "agreement": "r²SCAN, PBEsol, RPBE and optB86b-vdW put its value against pure Mo from 1.13 to 1.41 eV, a spread of 20% of r²SCAN's value.", "in r²SCAN": {"guest's nearest atoms' distances, Å": {"P": [2.41, 2.42, 2.42, 2.42, 2.42, 2.42]}, "guest's Bader charge, e": 0.62, "guest's Bader volume, Å³": 10.5, "guest's moment, μB": 2.29, "relaxation volume, Å³": -2.5, "those distances in the perfect crystal, Å": {"P": [2.45, 2.45, 2.45, 2.45, 2.45, 2.45], "Mo": [3.18, 3.18]}, "guest's distance from the site, Å": 0.0, "largest move of a host atom, Å": 0.04, "strain energy of the fixed cell, eV": 0.0, "atoms around the guest (x y z from it, Å)": "P 1.58 -0.91 -1.58; P 0.00 1.83 -1.58; P 1.58 -0.91 1.58; P -1.59 -0.91 -1.58; P 0.00 1.83 1.58; P -1.59 -0.91 1.58; Mo 0.00 0.00 -3.18; Mo 0.00 0.00 3.18; Mo 1.62 -2.80 0.00; Mo 3.24 0.00 0.00; Mo -1.62 -2.80 0.00; Mo -3.24 0.00 0.00; Mo -1.62 2.80 0.00; Mo 1.62 2.80 0.00"}}, "on the P site": {"solution energy, eV": {"against pure P": {"r²SCAN": 3.16, "PBEsol": 3.37, "RPBE": 2.92, "optB86b-vdW": 3.16}, "Mo-rich": {"r²SCAN": 1.74, "PBEsol": 1.84, "RPBE": 1.67, "optB86b-vdW": 1.79}, "P-rich": {"r²SCAN": 3.16, "PBEsol": 3.37, "RPBE": 2.92, "optB86b-vdW": 3.16}}, "agreement": "r²SCAN, PBEsol, RPBE and optB86b-vdW put its value against pure P from 2.92 to 3.37 eV, a spread of 14% of r²SCAN's value.", "in r²SCAN": {"guest's nearest atoms' distances, Å": {"Mo": [2.52, 2.52, 2.52, 2.52, 2.53, 2.53], "P": [3.12, 3.12, 3.21, 3.21, 3.21, 3.21, 3.21, 3.22]}, "guest's Bader charge, e": 0.1, "guest's Bader volume, Å³": 12.4, "guest's moment, μB": 2.85, "relaxation volume, Å³": 2.1, "those distances in the perfect crystal, Å": {"Mo": [2.45, 2.45, 2.45, 2.45, 2.45, 2.45], "P": [3.18, 3.18]}, "guest's distance from the site, Å": 0.0, "largest move of a host atom, Å": 0.07, "strain energy of the fixed cell, eV": 0.0, "atoms around the guest (x y z from it, Å)": "Mo -1.67 0.97 -1.63; Mo -1.67 0.97 1.63; Mo 0.01 -1.93 -1.63; Mo 0.01 -1.93 1.63; Mo 1.67 0.96 -1.63; Mo 1.67 0.96 1.63; P 0.00 0.00 -3.12; P 0.00 0.00 3.12; P -1.60 -2.78 0.00; P -3.21 0.00 0.00; P 1.61 -2.78 0.00; P -1.60 2.79 0.00; P 1.61 2.78 0.00; P 3.22 0.00 0.00"}}, "added, as an interstitial": {"solution energy, eV": {"r²SCAN": 3.58, "PBEsol": 2.97, "RPBE": 3.1, "optB86b-vdW": 3.01}, "agreement": "r²SCAN, PBEsol, RPBE and optB86b-vdW put it from 2.97 to 3.58 eV, a spread of 17% of r²SCAN's value.", "in r²SCAN": {"form": "The guest lies off the sites, 1.87 Å from the nearest.", "guest's nearest atoms' distances, Å": {"P": [2.05, 2.05, 2.05], "Mo": [2.54, 2.54, 2.54, 2.54, 2.54, 2.55]}, "guest's Bader charge, e": -0.23, "guest's Bader volume, Å³": 9.9, "guest's moment, μB": 1.12, "relaxation volume, Å³": 12.9, "guest's moment in the other methods, μB": {"PBEsol": 0.0, "RPBE": 0.42, "optB86b-vdW": 0.0}, "atoms around the guest (x y z from it, Å)": "P -1.77 1.02 0.00; P 1.77 1.03 0.00; P 0.00 -2.05 0.00; Mo 0.00 1.97 -1.61; Mo -1.70 -0.98 -1.61; Mo 1.71 -0.98 -1.61; Mo 0.00 1.97 1.61; Mo -1.70 -0.98 1.61; Mo 1.71 -0.98 1.61", "strain energy of the fixed cell, eV": 0.07}}}, "compared": {"Mo-rich": {"lowest of these sites": {"r²SCAN": "Mo site", "PBEsol": "Mo site", "RPBE": "Mo site", "optB86b-vdW": "Mo site"}, "each route's highest saddle over the guest on its lowest site, eV": {"as an interstitial": {"r²SCAN": 3.69, "PBEsol": 3.49, "RPBE": 3.51, "optB86b-vdW": 3.45}, "by Mo vacancies": {"r²SCAN": 6.06, "PBEsol": 6.26, "RPBE": 5.66, "optB86b-vdW": 5.95}, "by P vacancies": {"r²SCAN": 3.98, "PBEsol": 4.18, "RPBE": 3.79, "optB86b-vdW": 4.21}}, "lowest of these routes": {"r²SCAN": "as an interstitial", "PBEsol": "as an interstitial", "RPBE": "as an interstitial", "optB86b-vdW": "as an interstitial"}}, "P-rich": {"lowest of these sites": {"r²SCAN": "Mo site", "PBEsol": "Mo site", "RPBE": "Mo site", "optB86b-vdW": "Mo site"}, "each route's highest saddle over the guest on its lowest site, eV": {"as an interstitial": {"r²SCAN": 5.1, "PBEsol": 5.02, "RPBE": 4.76, "optB86b-vdW": 4.82}, "by Mo vacancies": {"r²SCAN": 4.64, "PBEsol": 4.74, "RPBE": 4.41, "optB86b-vdW": 4.58}, "by P vacancies": {"r²SCAN": 8.22, "PBEsol": 8.75, "RPBE": 7.55, "optB86b-vdW": 8.32}}, "lowest of these routes": {"r²SCAN": "by Mo vacancies", "PBEsol": "by Mo vacancies", "RPBE": "by Mo vacancies", "optB86b-vdW": "by Mo vacancies"}}}, "notes_on_the_results": {"doubts": ["The route by P vacancies has doubts, which its own record lists."]}, "run_times": ["r²SCAN relaxation of the perfect supercell, in our DFT code (128 atoms): 72 s on 16 vCPUs (AMD EPYC).", "r²SCAN single points at the full cutoff, on the fine mesh with a search for lower electronic states, and on the coarse mesh, in our DFT code (128 atoms): 752 s on 32 vCPUs (AMD EPYC).", "single points in PBEsol, RPBE, optB86b-vdW, in our DFT code (128 atoms): 241 s on 8 vCPUs (AMD EPYC).", "relaxations of a reference crystal or molecule in each functional, in our DFT code, 8 runs (1 to 8 atoms): 6 to 78 s each on 8 vCPUs (AMD EPYC).", "a search for single sites' forms with the learned potential PET-OMat-S 1.0, which only proposes structures, 2 runs (128 atoms): 60 to 81 s each on 4 vCPUs (AMD EPYC).", "r²SCAN relaxations of one site, in our DFT code, 2 runs (128 atoms): 462 to 497 s each on 8 vCPUs (AMD EPYC 9755, Intel Xeon 6975P-C).", "r²SCAN single points at the full cutoff, on the fine mesh with a search for lower electronic states, and on the coarse mesh, in our DFT code, 5 runs (128 to 129 atoms): 31 to 39 s each on one H100.", "single points in PBEsol, RPBE, optB86b-vdW, in our DFT code, 3 runs (128 to 129 atoms): 28 to 102 s each on one H100.", "a search for forms and paths with the learned potential PET-OMat-S 1.0, which only proposes structures (129 atoms): 808 s on 8 vCPUs (AMD EPYC).", "a stretch of the search for the lowest path, which is many r²SCAN relaxations and elastic bands, in our DFT code (129 atoms): 669 s on one H100."]}